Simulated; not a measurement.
{"formula": "CuSCN", "space_group": "P6_3mc", "property": "Pockels effect", "method": {"name": "r²SCAN perturbation theory for χ⁽²⁾, the Raman tensors, the Born charges and the vibrations at Γ, in a clamped cell at 0 K and at low optical frequency", "program": "The DFT code, with our own scripts for combining those by Veithen, Gonze and Ghosez's formula", "known_error": "In our tests on ten bulk crystals with gaps over 1.5 eV in r²SCAN, a main entry was typically 16% from the measured one and 0.6 to 1.3 times it, but three or four times off against films of AlN and GaN, and other entries were rougher."}, "notes": ["r is in Voigt's notation, with x along a and z along c. Symmetry gives the entries that aren't listed, and all change sign in the inverted crystal.", "Each largest value is over all polarisations of the light and directions of the field. The field's sense, which isn't given, is the one that makes r positive, and its parts' signs follow that.", "A field E changes the refractive index n by −n³rE/2.", "The remaining notes are on the crystal's structure and ground state.", "r²SCAN puts Cu's and Ag's filled d levels too high, so such a compound's gap is typically 0.6 to 1.1 eV too narrow, and can close."], "structure": {"cell": {"a": 3.789, "c": 10.915}, "sites": [["Cu", "2b", "1/3", "2/3", 0], ["C", "2b", "1/3", "2/3", 0.2793], ["N", "2b", "1/3", "2/3", 0.1726], ["S", "2b", "1/3", "2/3", 0.4315]], "relaxed_in": "r²SCAN", "starting_structure": "a calculated one from the Materials Project"}, "values": {"largest_r_pm_per_V": 2.95, "largest_n3r_pm_per_V": 46.1, "largest_n3r_over_the_permittivity_along_the_field_pm_per_V": 7.22, "of_the_largest_r": {"light_polarised": "along c", "field": "along c", "electrons_part_pm_per_V": 3.86, "ions_part_pm_per_V": -0.91, "clamped_permittivity_along_the_field": 6.39, "vibrations_that_give_most": [{"frequency_cm-1": 276, "part_pm_per_V": -0.6, "kinetic_energy": "47% on Cu and 38% on S"}, {"frequency_cm-1": 2197, "part_pm_per_V": -0.47, "kinetic_energy": "58% on C and 42% on N"}, {"frequency_cm-1": 782, "part_pm_per_V": 0.17, "kinetic_energy": "39% on N, 35% on S and 25% on C"}]}, "r_pm_per_V": {"r33": 2.95, "r13": -1.55, "r51": -1.26}, "electrons_parts_pm_per_V": {"r33": 3.86, "r13": -1.84, "r51": -1.11}, "ions_parts_pm_per_V": {"r33": -0.91, "r13": 0.29, "r51": -0.15}, "refractive_indices_for_light_polarised": {"across c": 1.938, "along c": 2.5}}, "ground_state": {"method": "r²SCAN", "program": "dft", "energy_above_hull_meV_per_atom": 286, "magnetic_order": "none"}, "notes_on_the_results": {"notes": ["The electrons' response keeps r²SCAN's own gap, which is about 2.2 eV on its k-mesh, though a mesh can miss the band edges. The cell is clamped, as above its acoustic resonances, so the part that a piezoelectric strain adds is left out.", "The product n³r is largest for about the same light and field as r.", "The ratio of n³r to the clamped permittivity along the field is largest for about the same light and field as r.", "The CN groups are held in one orientation here. In a real crystal such groups often turn or are disordered, which can average their share of the effect away. Copper's filled 3d levels lie too high in r²SCAN, which often makes the gap far too narrow, so the electrons' response may be several times too large."]}, "run_times": {"this_property": ["r²SCAN DFPT Raman tensors and χ⁽²⁾ with their ground state (8 atoms, 108 k-points, 192-point k-mesh for the density and further k-points of its own for the field's response): 35 s on 16 vCPUs (AMD EPYC).", "r²SCAN DFPT Γ-point phonons, permittivity and Born charges with their ground state (8 atoms, 147 k-points, further k-points of its own for the field's response): 1.9 min on 4 vCPUs (Intel Xeon Platinum 8259CL).", "Together these used 17 vCPU-minutes."]}}